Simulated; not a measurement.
{"property": "capture of carriers at a defect's level", "host": "monoclinic HfO₂", "formula": "HfO2", "space_group": "P2_1/c", "defect": "an interstitial Fe", "symbol": "Fe_i", "level": "(+3/+2)", "series": ["Capture at the levels of Fe_i in monoclinic HfO₂", "Capture at the (+3/+2) level of Fe_i in monoclinic HfO₂, alone and with a neighbouring defect", "Capture at the (+3/+2) level of interstitials in monoclinic HfO₂", "Capture at the (+3/+2) level of interstitial Fe, in several hosts"], "method": "Every value is calculated by DFT, and not measured, in our plane-wave PAW DFT code. Each is under its method's name: the screened hybrid HSE06; DD-r²SCAN, which is r²SCAN with a share of 1/ε∞ = 0.22 of unscreened exact exchange; the middle-range hybrid HISS; or plain r²SCAN, whose gap is too narrow. The cell has 144 sites, on r²SCAN's lattice, with one mean-value k-point and smooth cutoffs centred on 510 eV (HSE06 and HISS) and 540 eV (DD-r²SCAN and r²SCAN). Each charge's start came from a search of many sites, shapes and spins in r²SCAN and HSE06. HSE06 relaxed those starts. To find two states that a downhill path joins, one charge's structure is then given the other charge and relaxed. Each method relaxed both states at those spins, and followed each along the line through the minima, with closed shells kept unpolarised. Lower electronic states were searched for at both minima's structures, and not at the other points. The points take a looser SCF tolerance than the default, which moved a test's energy by under 0.2 meV. Where the carrier leaves its orbital on the defect, the difference of the two curves is extended as a straight line. Levels have Kumagai and Oba's correction (Phys. Rev. B 89, 195205), and count from that method's own band edges. The ions beyond the cell are added, as a second vibration that a point charge displaces, to the relaxation energies, Huang–Rhys factors, light, barriers and cross-sections. Cross-sections follow Alkauskas, Yan and Van de Walle (Phys. Rev. B 90, 075202), on each method's anharmonic curves. All take HSE06's electron–phonon coupling with the bands within 26 meV of the edge, uncorrected for the cell's charge, and a point charge's Sommerfeld factor at HSE06's harmonic mean mass. That analysis is by our own code. There is no spin–orbit coupling, dispersion term, vibrational entropy or narrowing of the gap by vibrations.", "lab_check": {"result": "This kind missed most of the marks that were set before it was compared with measurements. Only its levels passed. The figures are HSE06's, mostly for Si, Ge and GaN, and no gate oxide or silicon nitride was checked.", "levels": "Passed in HSE06 and DD-r²SCAN, and missed in the other two. 55 of 57 were found, and missed by 0.13 eV on average (10% of the gap), and by up to 0.67. DD-r²SCAN's missed by 0.13, HISS's by 0.18 and r²SCAN's by 0.28. Differences within a host missed by 0.14 eV, which is 90% of their mean size, though those over 0.2 eV had the right sign in 93% of pairs. The only three in oxides (Ga₂O₃ and ZnO) were all about 0.4 eV too shallow (34 to 71% of their depth). HSE06's gaps of GaN and AlN are 8% too narrow, and the other hybrids' 5 to 16% too wide. Oxides' gaps may be further off.", "relaxation_energies": "Missed. 20 were too large by 0.17 eV on average (53% of the measured mean), as an offset and not a factor, and the other hybrids' were larger still. In GaN about 0.07 eV of that comes from how the measured ones are defined. Changes within a host were good to 28%, and those over 0.1 eV had the right sign in 96% of pairs. Ten phonon energies were 37% too low, largely as they leave out the ions beyond the cell.", "light": "Missed. All 16 energies were too low, by 0.45 eV on average (17%; DD-r²SCAN's missed by 12% and HISS's by 11%) and by up to 1.3 in ZnO, though changes over 0.2 eV within a host all had the right sign. Ten widths in GaN were within 11% on average, but their order was unreliable.", "cross_sections": "Missed badly. 30 of 44 got a value. The 16 that release under three times their relaxation energy were off by a median factor of 10, and by up to 10⁵. The other 14 were off by a median factor of about 6,000, and by up to 10¹⁰ or more, nearly all too low, as were all 7 at attractive centres.", "barriers": "Missed. The cross-sections' own had a value for only 11, which missed by 0.02 eV on average, or as much as their size. Of the 16 classical barriers on the curves, 8 were under 0.1 eV, and the rest were 0.12 to 2.3 eV. So a high barrier or a small cross-section here doesn't show that the real capture is slow."}, "known_error": "A random sample, of 69 levels of 25 defects, was repeated in HSE06 in a cell about twice as large, at one k-point. In gaps over 2 eV the levels moved by 0.3% of the gap on average, the relaxation energies by 1.5% of their mean and the barriers by 5% of theirs. In narrower gaps those were 1.3%, 7% and 27%, the last mostly in a few cases. Cross-sections typically moved under twofold, but at worst by over 10⁵ (in Ge). By the later, fuller set of those repeats, about one in nine distances between the minima, and one in seven Huang–Rhys factors, moved by 10% or more. Searching 26 crossings in all coordinates changed their barriers by about 20% of their mean, and lowered 5 by over 0.1 eV. In a small cell, VASP's HSE06 repeated 172 sums of the two relaxation energies to 0.3% of their mean in the wider gaps, and to 0.5% in the narrower. In one more it ended in another electronic state, and was 55% higher. A barrier that rests on an extended curve is rough. Searching 47 defects again, with three times the random moves, found a state that was over 0.1 eV lower at 5 of their 154 stable charges (3%), all in oxides.", "definitions": "Q is the mass-weighted distance along the straight line from the higher charge's minimum (x = 0) to the lower's (x = 1). A charge's relaxation energy is its energy at the other's structure above its own minimum. Its phonon energy is from the cell's curvature along Q about that minimum, and its Huang–Rhys factor counts the phonons in its relaxation. A barrier on the curves is the least classical energy at which the two states meet, with the carrier at its band's edge. Tunnelling or a crossing off the line can make a real activation energy far lower, and a repulsive centre's field adds to it. Marcus's is (released − λ)²/4λ, for the mean relaxation energy λ, where the two are within twofold. A capture is inverted if it releases more than the final charge's relaxation energy. Light's energies are vertical ones, between the level and that band's edge. They're given where they lie in the gap and both charges keep the carrier on the defect, and don't show that it glows. A width is at half height, for a Gaussian. It takes one vibration along the line for all those in the cell, and so is narrower than they would give wherever soft and stiff ones both take part. A cross-section is for direct capture by many phonons alone, into one final structure, and is the coefficient over √(3kT/m), with the density-of-states mass. It leaves out capture through excited or hydrogen-like states, other vibrations, Auger capture and light, so a real one can be far larger. The carrier is taken to be in its band, though many oxides trap holes by themselves. A host's atom between the sites, with an empty site beside it, has sometimes just swung aside by about 1 Å, with its bonds whole. A small v is a vacancy.", "notes_with_values_in_HSE06_unless_they_name_another_method": ["In this host HSE06 traps a hole with no defect, about 0.11 eV from its band's edge. So a defect binds one only by as much as its level is deeper than that.", "Some of these results are doubtful; see the notes after them."], "band_gap_eV": {"HSE06": 5.72, "DD-r²SCAN": 6.58, "HISS": 6.58, "r²SCAN": 4.59}, "level_above_valence_band_eV": {"HSE06": 1.8, "DD-r²SCAN": 2.09, "HISS": 2.12, "r²SCAN": 1.48}, "distance_between_the_minima_u½Å": {"HSE06": 2.1, "DD-r²SCAN": 2.13, "HISS": 2.11, "r²SCAN": 2.07}, "longest_move_of_an_atom_Å": {"HSE06": 0.14, "DD-r²SCAN": 0.14, "HISS": 0.14, "r²SCAN": 0.14}, "part_of_each_relaxation_energy_from_ions_beyond_the_cell_eV": 0.28, "states": [{"charge": 3, "net_spin_μB": 3, "structure_in_HSE06": "One Fe lies between the sites, with 4 O at 1.81 to 1.84 Å and 2 Hf at 2.58 to 2.59 Å.", "relaxation_energy_eV": {"HSE06": 1.31, "DD-r²SCAN": 1.35, "HISS": 1.44, "r²SCAN": 1.17}, "phonon_energy_meV": {"HSE06": 48, "DD-r²SCAN": 48, "HISS": 50, "r²SCAN": 45}, "Huang_Rhys_factor": {"HSE06": 25.0, "DD-r²SCAN": 26.0, "HISS": 26.0, "r²SCAN": 23.0}}, {"charge": 2, "net_spin_μB": 4, "structure_in_HSE06": "One Fe lies between the sites, with 4 O at 1.94 to 1.98 Å and 2 Hf at 2.55 Å.", "relaxation_energy_eV": {"HSE06": 1.41, "DD-r²SCAN": 1.45, "HISS": 1.54, "r²SCAN": 1.25}, "phonon_energy_meV": {"HSE06": 44, "DD-r²SCAN": 44, "HISS": 46, "r²SCAN": 41}, "Huang_Rhys_factor": {"HSE06": 29.0, "DD-r²SCAN": 30.0, "HISS": 31.0, "r²SCAN": 27.0}}], "electron_capture": {"reaction": "Fe_i(+3) + e⁻ → Fe_i(+2)", "centre": "attractive", "energy_released_eV": {"HSE06": 3.92, "DD-r²SCAN": 4.49, "HISS": 4.46, "r²SCAN": 3.11}, "barrier_rests_on_an_extended_curve_in": "HSE06 and r²SCAN", "Marcus's_barrier_eV": {"HSE06": 1.21, "DD-r²SCAN": 1.71, "HISS": 1.48, "r²SCAN": 0.75}, "emitted_light_eV": {"HSE06": 2.52, "DD-r²SCAN": 3.04, "HISS": 2.92, "r²SCAN": 1.86}, "its_width_at_0_K_eV": {"HSE06": 0.66, "DD-r²SCAN": 0.67, "HISS": 0.7, "r²SCAN": 0.61}, "absorbed_light_that_frees_the_carrier_eV": {"HSE06": 5.24, "DD-r²SCAN": 5.84, "HISS": 5.9, "r²SCAN": 4.27}, "doubts_on_the_cross_section": "The coupling along the line is very weak, as it is where symmetry forbids it, so other vibrations, or a band just past the edge, may carry the capture. An attractive centre often captures much faster through its hydrogen-like states.", "direct_multiphonon_cross_section_at_300_K_cm²": {"HSE06": "under 1e-24", "DD-r²SCAN": "under 1e-24", "HISS": "under 1e-24", "r²SCAN": "under 1e-24"}, "in_HSE06": {"coupling_eV_per_u½Å": 0.0001, "coupling_taken_at": "Fe_i(+2)", "Sommerfeld_factor_at_300_K": 31.0}}, "hole_capture": {"reaction": "Fe_i(+2) + h⁺ → Fe_i(+3)", "centre": "repulsive", "energy_released_eV": {"HSE06": 1.8, "DD-r²SCAN": 2.09, "HISS": 2.12, "r²SCAN": 1.48}, "barrier_on_the_curves_eV": {"HSE06": 0.05, "HISS": 0.09, "r²SCAN": 0.02}, "Marcus's_barrier_eV": {"HSE06": 0.03, "DD-r²SCAN": 0.09, "HISS": 0.07, "r²SCAN": 0.02}, "emitted_light_eV": {"HSE06": 0.48, "DD-r²SCAN": 0.74, "HISS": 0.67, "r²SCAN": 0.31}, "its_width_at_0_K_eV": {"DD-r²SCAN": 0.59}, "absorbed_light_that_frees_the_carrier_eV": {"HSE06": 3.2, "DD-r²SCAN": 3.54, "HISS": 3.66, "r²SCAN": 2.73}, "doubts_on_the_cross_section": "A point charge overstates the repulsion of so heavy or weakly screened a carrier.", "direct_multiphonon_cross_section_at_300_K_cm²": {"HSE06": 2.4e-20, "DD-r²SCAN": 4.6e-21, "HISS": 8.7e-21, "r²SCAN": 4.6e-20}, "its_range_among_the_hybrids_in_decades": 0.7, "in_HSE06": {"coupling_eV_per_u½Å": 0.026, "coupling_taken_at": "Fe_i(+3)", "Sommerfeld_factor_at_300_K": 6.9e-06, "coefficient_at_300_K_cm³_per_s": 1.6e-13, "cross_section_cm²": {"150 K": 5.1e-22, "450 K": 1.5e-19}, "its_activation_energy_near_300_K_eV": 0.13}}, "agreement_between_methods": {"the_level_lies": {"in the gap's lower half": "HSE06, DD-r²SCAN, HISS and r²SCAN"}, "the_lower_barrier_on_the_curves_is": {"the hole's": "HSE06, DD-r²SCAN, HISS and r²SCAN"}, "the_electron's_capture_is": {"inverted": "HSE06, DD-r²SCAN, HISS and r²SCAN"}, "the_hole's_capture_is": {"inverted": "HSE06, DD-r²SCAN, HISS and r²SCAN"}, "range_of_λ_among_the_hybrids_as_percent_of_its_mean": 9}, "atoms_in_HSE06": {"orbital_that_takes_the_carrier": "By Löwdin's projections at x = 0.5 and one k-point, which can make like atoms differ, it has 45% on Fe1 (mostly d), 12% on O4 (mostly p), 12% on O3 (mostly p), 11% on O1 (mostly p) and 11% on O2 (mostly p), and 1% on the half of the atoms that is furthest from the defect.", "bonds_and_near_distances_that_change_most_Å_from_+3_to_+2": ["O3–Fe1 1.843 → 1.979", "O4–Fe1 1.843 → 1.979", "O1–Fe1 1.806 → 1.937", "O2–Fe1 1.806 → 1.936", "Hf3–O2 2.295 → 2.194", "Hf4–O1 2.295 → 2.194"], "columns": "atom | place at x = 0, in Å from the defect's middle | move to x = 1, in Å | moments at x = 0 and 1, in μB | Bader charges likewise", "nearest_atoms": ["Fe1 | 0.00 0.00 0.00 | 0.00 0.00 0.00 | 2.69 3.51 | 1.57 1.35", "O1 | 0.05 0.78 1.63 | -0.01 0.06 0.12 | 0.07 0.10 | -1.28 -1.37", "O2 | -0.05 -0.78 -1.63 | 0.01 -0.06 -0.12 | 0.07 0.10 | -1.28 -1.37", "O3 | 0.47 1.60 -0.79 | 0.05 0.11 -0.06 | 0.02 0.08 | -1.29 -1.37", "O4 | -0.47 -1.60 0.79 | -0.05 -0.11 0.06 | 0.02 0.08 | -1.29 -1.37", "O5 | -2.28 1.21 0.13 | 0.02 0.00 0.00 | 0.03 0.02 | -1.41 -1.41", "Hf1 | -1.94 -0.25 1.69 | 0.06 0.00 0.00 | 0.01 0.00 | 2.71 2.70", "Hf2 | 1.95 0.25 -1.69 | -0.06 0.00 0.00 | 0.01 0.00 | 2.71 2.70", "O6 | 2.28 -1.21 -0.13 | -0.02 0.00 0.00 | 0.03 0.02 | -1.41 -1.42", "Hf3 | -0.81 -0.17 -3.71 | 0.01 -0.03 0.01 | 0.00 0.01 | 2.79 2.79", "Hf4 | 0.81 0.17 3.71 | -0.01 0.03 -0.01 | 0.00 0.01 | 2.79 2.79"]}, "curves_in_HSE06": {"columns": "x | Q in u½Å | the cell's energy in eV above its own minimum, of Fe_i(+3) | of Fe_i(+2). Brackets mark a point that the curve leaves out, as one charge's electrons are changing their state there or before it, and a dash one that wasn't obtained.", "points": ["-1.33 | -2.80 | 2.628 | –", "-1.01 | -2.12 | 1.423 | (4.920)", "-0.68 | -1.44 | 0.620 | 3.410", "-0.35 | -0.74 | 0.156 | 2.131", "0.00 | 0.00 | 0.000 | 1.124", "0.25 | 0.53 | 0.072 | 0.616", "0.50 | 1.05 | 0.277 | 0.267", "0.75 | 1.58 | 0.601 | 0.065", "1.00 | 2.10 | 1.029 | 0.000", "1.36 | 2.87 | 1.808 | 0.130", "1.79 | 3.76 | (2.723) | 0.585", "2.23 | 4.70 | – | 1.385", "2.72 | 5.72 | – | 2.584"]}, "host_crystal": {"primitive_cell_Å": ["5.1136 0.0000 -0.0068", "0.0000 5.1816 0.0000", "-0.8647 0.0000 5.2237"], "supercell_matrix": [[-1, 2, -1], [1, 2, 1], [2, -1, -1]], "nearest_image_Å": 12.4, "means_over_directions_in_r²SCAN": {"optical_permittivity": 4.55, "static_permittivity": 17.6, "mean_longitudinal_optical_phonon_meV": 83}, "masses_of_one_band_and_valley_in_HSE06": {"electron": {"density_of_states": 1.6, "harmonic_mean": 1.3}, "hole": {"density_of_states": 3.1, "harmonic_mean": 2.7}}}, "notes_on_the_results": {"notes_with_values_in_HSE06_unless_they_name_another_method": ["In r²SCAN the search's lowest Fe_i(+2) had a net spin of 2 μB, but that method's values here are at HSE06's spin.", "At the other charge's structure Fe_i(+2) has a lower electronic state than the one whose values are given: by 0.31 eV in HSE06 (net spin 2 μB), 0.16 eV in DD-r²SCAN (net spin 2 μB), 0.38 eV in HISS (net spin 2 μB) and 0.51 eV in r²SCAN (net spin 2 μB)."]}, "run_times": ["HSE06 relaxation and search for lower electronic states in our DFT code, 3 runs (145 atoms): 58 to 69 s each on one H100.", "HSE06 in our DFT code: both charges' relaxations, the points of both curves, and the searches for lower electronic states (145 atoms): 486 s on one H100.", "HSE06 relaxation of the perfect supercell, and band edges in the primitive cell, in our DFT code (144 atoms): 19 s on one H200.", "HSE06 electron–phonon couplings with the band edges in our DFT code (145 atoms): 245 s on one H100.", "DD-r²SCAN in our DFT code: both charges' relaxations, the points of both curves, and the searches for lower electronic states (145 atoms): 548 s on one H100.", "DD-r²SCAN relaxation of the perfect supercell, and band edges in the primitive cell, in our DFT code (144 atoms): 17 s on one H200.", "HISS in our DFT code: both charges' relaxations, the points of both curves, and the searches for lower electronic states (145 atoms): 528 s on one H100.", "HISS relaxation of the perfect supercell, and band edges in the primitive cell, in our DFT code (144 atoms): 49 s on one H200.", "r²SCAN in our DFT code: both charges' relaxations, the points of both curves, and the searches for lower electronic states (145 atoms): 4,499 s on 32 vCPUs (Intel Xeon).", "r²SCAN relaxation of the perfect supercell, and band edges in the primitive cell, in our DFT code (144 atoms): 20 s on 32 vCPUs (AMD EPYC)."]}